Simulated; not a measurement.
{"formula": "AuSbO3", "space_group": "C2/m", "property": "point defect", "of": {"defect": "N on O's site", "site": ["O", "8j", 0.1294, 0.1893, 0.329]}, "method": {"name": "HSE06 supercell at one k-point, with the atoms held where r²SCAN left them after a search in PBEsol, and corrected for its size", "program": "VASP 6.6.1, with our DFT code for the band gap and the permittivities, our DFT code for the step to the valence-band top, and pydefect 0.10.1 for the correction", "known_error": "Only two deep acceptors' levels were checked, which were 0.06 and 0.13 eV deeper than measured; those tests had no host whose gap r²SCAN closes. Any check of this hybrid's levels against measurement, here or in the notes, used r²SCAN's step from the supercell's highest filled level to the valence-band top. None was repeated with the hybrid's own step, which is used here. That step is calculated in our DFT code, and is taken to be the same in VASP."}, "notes": ["Only the nearest neighbours are listed, so longer bonds may be left out."], "caution": "Some of these results are doubtful; see the notes after them.", "structure": {"cell": {"a": 5.394, "b": 9.218, "c": 6.471, "beta": 105.76}, "sites": [["Au", "4g", 0, 0.1813, 0], ["Sb", "4h", 0, 0.34, 0.5], ["O", "4i", 0.4458, 0, 0.6832], ["O", "8j", 0.1294, 0.1893, 0.329]], "relaxed_in": "r²SCAN", "starting_structure": "a calculated one from the Open Quantum Materials Database"}, "values": {"host_band_gap_eV": 0.52, "stable_charges": [0, -1], "transition_levels": [{"charges": "0/-1", "above_valence_band_eV": null, "below_conduction_band_eV": null}]}, "ground_state": {"method": "r²SCAN", "program": "our DFT code", "energy_above_hull_meV_per_atom": 40, "magnetic_order": "none"}, "notes_on_the_results": {"notes": ["The perfect crystal gains by a distortion that a defect or a carrier set off in another calculation, so it is probably unstable at 0 K, and these numbers are for the undistorted form.", "Charges from +1 to −1 were calculated, in a supercell of 60 atoms whose images lie 9.5 Å apart. There, at one mean-value k-point, away from Γ, VASP relaxed nine defect structures with PBEsol, and then, with r²SCAN, the best at each charge that the defect held. A relaxation stops, often at its first step in the second functional, once it is predicted to gain under 4 meV more in the first or 8 meV in the second, and that gain is counted. One that runs out of steps may have up to 50 meV left. The size correction (after Kumagai and Oba) uses a static permittivity of 5.7 to 7.8 by axis, from our DFT code's perturbation theory with r²SCAN. That functional gives this crystal next to no gap, so the permittivity is a rough one, from a coarse k-mesh that avoids the points of high symmetry, and with the response to a field in HSE06. Of two sites it is on the one that is lowest at a charge of −1, by 1.25 eV in PBEsol. Its other charges were started only there, and on another site its levels may differ.", "VASP then ran HSE06 on two of the defect's structures and on the perfect cell, with the atoms held. Those are the states that were stable in r²SCAN or might become so, and the hybrid hasn't tested any other charge. The valence-band top is the perfect cell's highest level, moved by HSE06's own step from its k-point to the true top, and the gap of 0.5 eV is HSE06's by our DFT code. Spin–orbit coupling is left out, and may narrow that gap by up to a few tenths of an eV. The step from the perfect cell's highest filled level to the valence-band top is 0.26 eV, by two HSE06 runs in our DFT code on r²SCAN's structures: the perfect supercell at its one k-point, and the crystal's own cell on a k-mesh. Having only one k-point shifts that level, usually downwards through the exact exchange, and counting the step from it cancels that error.", "A carrier is widely spread in the hybrid. In so small a cell its exchange with itself and the size correction then make its level too deep, so that isn't settled. In our tests such acceptors came out 0.15 to 0.35 eV deeper than measured.", "As the Fermi level rises through the gap, the defect's charge goes from 0 to −1. (0/−1) isn't settled, and came out 0.26 eV above the valence-band top and 0.26 eV below the conduction-band bottom. No positive state was found to be stable in the gap.", "Counting from the valence-band top, the study from r²SCAN's energies, in the same gap, has (0/−1) at 0.16 eV.", "At a charge of −1, it has 1 Au at 1.98 Å and 2 Sb at 2.00 Å, where O had 2 Sb at 2.02 Å and 1 Au at 2.05 Å. At a charge of 0, with one unpaired electron and 58% of the atoms' spin on six Au, it has 1 Au at 1.98 Å and 2 Sb at 2.01 Å, where O had 2 Sb at 2.02 Å and 1 Au at 2.05 Å.", "At a charge of 0 a carrier has a wide orbital, which in so small a cell gains up to 0.14 eV too much by exchange with itself, so it may be bound that much less.", "Not every starting structure settled in the search for a distortion that traps a hole at a charge of −1, so a lower state at a charge of 0 may have been missed.", "The remaining notes are on the crystal's structure and ground state.", "The ground state's bands, in r²SCAN, touch or overlap only slightly, and that functional can close a real gap."]}, "run_times": {"this_property": ["Our DFT code, r²SCAN single point, 2 runs (10 atoms): 5 s (63 k-points) and 9 s (245 k-points) on 4 vCPUs.", "Our DFT code, r²SCAN single point with band energies, 5 runs (10 atoms): from 8 s (180 k-points, bands at 27 k-points) to 2.7 min (180 k-points, bands at 1,373 k-points) on 4 vCPUs, summing to 3.4 min.", "Our DFT code, HSE06 single point with band energies, 2 runs (10 atoms, 100 k-points): 52 s (bands at 4 k-points) and 2.2 min (bands at 5 k-points) on 16 vCPUs.", "Our DFT code, r²SCAN DFPT permittivity and Born charges with their ground state (10 atoms, 48 k-points): 2.4 min on 4 vCPUs (AMD EPYC 9R45).", "Our DFT code, HSE06 DFPT permittivity and Born charges with their ground state (10 atoms, 48 k-points): 12 min on 16 vCPUs (AMD EPYC).", "Our DFT code, r²SCAN DFPT Γ-point phonons with their ground state (10 atoms, 48 k-points): 20 s on 16 vCPUs (AMD EPYC).", "pydefect, finite-size charge corrections, 9 runs: 2 s each on 4 vCPUs, summing to 18 s.", "Our DFT code, HSE06 single point of the perfect supercell for the step to the valence-band top (60 atoms, 1 k-point): 19 s on 16 vCPUs (Intel Xeon).", "Our DFT code, HSE06 single point with band edges for the step to the valence-band top (10 atoms, 144 k-points): 45 s on 16 vCPUs (Intel Xeon).", "Its runs, timed or not, include those on the perfect crystal, and the semilocal search for the defect's structures."]}}